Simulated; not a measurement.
{"formula": "NaGeO(AsO4)", "space_group": "C2/c", "property": "phonon spectrum", "method": {"name": "harmonic phonons by finite displacements in r²SCAN", "program": "The DFT code for the forces and phonopy 4.13 for the interpolation, with our own scripts for the force constants and sums", "known_error": "In our tests of r²SCAN on insulators without moments, the highest optical frequency at Γ, without any longitudinal shift, was typically 1.3% from the measured one (91 crystals) and the entropy at 298 K 1.2% (62), with nine in ten within about 6 and 4%, but one soft polar mode was 30% too low."}, "notes": ["The force constants are from frozen waves at 6 distinct wavevectors, on a superlattice that is at least 10 Å across.", "The LO–TO splitting is from Born charges and ε∞ found by perturbation theory with r²SCAN.", "The sums over the modes are given whether or not the crystal survives to each temperature, and leave out anharmonicity and thermal expansion.", "An instability between the calculated wavevectors could be missed, as could a weak one to a uniform strain.", "The Debye temperature is that of a Debye spectrum with the same mean frequency, and can lie far from the usual one, which rests on the sound waves.", "The dispersion's lines are in the reciprocal axes of the conventional cell, and run from Γ up to the wave that doubles the primitive cell. A point with * is interpolated, which is least sure for the lowest branches, and can make a real mode imaginary. At ζ = 0 the longitudinal modes have their shift for that direction.", "Wavevectors q are in the reciprocal axes of the conventional cell. After ≡ comes the shortest equivalent one.", "The remaining notes are on the crystal's structure and ground state.", "The gap in r²SCAN is typically 20 to 30% too narrow, by our tests."], "structure": {"cell": {"a": 6.572, "b": 8.673, "c": 6.771, "beta": 113.42}, "sites": [["Na", "4e", 0, 0.3285, 0.25], ["Ge", "4a", 0, 0, 0], ["As", "4e", 0, 0.6847, 0.25], ["O", "4e", 0, 0.0683, 0.25], ["O", "8f", 0.1076, 0.2045, 0.6095], ["O", "8f", 0.191, 0.4335, 0.9259]], "relaxed_in": "r²SCAN", "starting_structure": "a calculated one from the Alexandria database"}, "values": {"has_imaginary_modes": false, "highest_frequency_cm-1": 937, "optical_frequencies_at_gamma_cm-1": [96, 118, 139, 144, 168, 169, 178, 196, 199, 223, 231, 237, 249, 250, 251, 256, 276, 295, 305, 306, 307, 325, 330, 335, 379, 403, 413, 431, 444, 448, 485, 499, 501, 520, 546, 700, 779, 781, 794, 805, 808, 853, 857, 861, 926], "frequencies_at_zone_boundary_cm-1": {"q = (1/2, 1/2, 0)": [75, 94, 127, 128, 138, 145, 156, 182, 184, 191, 193, 202, 206, 213, 213, 238, 239, 249, 250, 255, 289, 296, 313, 317, 332, 356, 358, 384, 395, 423, 444, 449, 460, 486, 504, 516, 518, 564, 714, 783, 788, 807, 826, 836, 849, 863, 891, 927], "q = (0, 0, 1/2)": [81, 81, 98, 98, 151, 151, 157, 157, 187, 187, 206, 206, 222, 222, 243, 243, 248, 248, 274, 274, 284, 284, 319, 319, 327, 327, 375, 375, 415, 415, 438, 438, 456, 456, 504, 504, 531, 531, 767, 767, 784, 784, 809, 809, 861, 861, 928, 928], "q = (1/2, 1/2, 1/2)": [89, 107, 113, 133, 143, 146, 157, 181, 186, 187, 193, 202, 214, 215, 229, 233, 239, 242, 263, 286, 289, 297, 303, 319, 337, 353, 362, 363, 398, 415, 439, 445, 455, 468, 504, 530, 531, 532, 742, 773, 782, 802, 829, 829, 841, 850, 906, 937], "q = (1, 0, 0) ≡ (0, 1, 0)": [90, 103, 107, 133, 151, 156, 157, 167, 171, 180, 207, 215, 217, 225, 239, 246, 254, 257, 262, 270, 280, 285, 287, 310, 337, 352, 353, 394, 401, 416, 428, 433, 485, 492, 496, 515, 528, 556, 692, 790, 792, 816, 833, 839, 851, 860, 910, 911], "q = (1, 0, 1/2) ≡ (0, 1, 1/2)": [124, 124, 136, 136, 148, 148, 157, 157, 193, 193, 196, 196, 220, 220, 245, 245, 248, 248, 266, 266, 277, 277, 311, 311, 344, 344, 375, 375, 400, 400, 440, 440, 487, 487, 506, 506, 521, 521, 744, 744, 804, 804, 837, 837, 843, 843, 923, 923]}, "dispersion_cm-1": {"(ζ, 0, 0)": {"ζ = 0": [0, 0, 0, 96, 118, 139, 144, 169, 169, 178, 197, 199, 231, 231, 237, 250, 251, 254, 275, 276, 305, 306, 307, 325, 330, 335, 379, 392, 413, 419, 431, 444, 448, 485, 499, 520, 531, 546, 700, 779, 788, 794, 808, 852, 853, 861, 903, 926], "ζ = 1/2*": [77, 100, 121, 127, 132, 160, 166, 171, 175, 179, 191, 200, 206, 225, 226, 226, 247, 247, 269, 272, 289, 292, 302, 312, 329, 362, 363, 376, 408, 413, 442, 451, 456, 468, 504, 512, 541, 551, 715, 790, 803, 805, 806, 845, 845, 861, 901, 918], "ζ = 1": [90, 103, 107, 133, 151, 156, 157, 167, 171, 180, 207, 215, 217, 225, 239, 246, 254, 257, 262, 270, 280, 285, 287, 310, 337, 352, 353, 394, 401, 416, 428, 433, 485, 492, 496, 515, 528, 556, 692, 790, 792, 816, 833, 839, 851, 860, 910, 911]}, "(0, ζ, 0)": {"ζ = 0": [0, 0, 0, 96, 118, 139, 144, 168, 174, 178, 196, 199, 223, 237, 246, 249, 250, 256, 268, 276, 295, 306, 306, 307, 330, 335, 350, 403, 407, 413, 444, 446, 448, 499, 501, 520, 521, 570, 700, 779, 781, 794, 805, 852, 857, 861, 904, 926], "ζ = 1/2*": [49, 67, 105, 123, 127, 144, 165, 173, 174, 185, 191, 204, 212, 216, 230, 241, 249, 259, 267, 275, 288, 297, 305, 322, 334, 343, 348, 403, 409, 416, 421, 438, 474, 490, 504, 513, 526, 564, 696, 783, 788, 810, 812, 848, 854, 858, 908, 920], "ζ = 1": [90, 103, 107, 133, 151, 156, 157, 167, 171, 180, 207, 215, 217, 225, 239, 246, 254, 257, 262, 270, 280, 285, 287, 310, 337, 352, 353, 394, 401, 416, 428, 433, 485, 492, 496, 515, 528, 556, 692, 790, 792, 816, 833, 839, 851, 860, 910, 911]}, "(0, 0, ζ)": {"ζ = 0": [0, 0, 0, 96, 118, 143, 144, 168, 169, 178, 196, 199, 231, 234, 237, 249, 250, 251, 274, 276, 305, 306, 307, 325, 330, 334, 335, 379, 413, 431, 444, 446, 448, 485, 499, 502, 520, 546, 700, 779, 787, 794, 808, 853, 857, 861, 916, 926], "ζ = 1/4*": [43, 56, 98, 102, 120, 138, 156, 162, 176, 183, 199, 203, 226, 230, 237, 247, 249, 255, 266, 279, 289, 308, 310, 317, 330, 331, 352, 379, 412, 425, 439, 443, 452, 473, 502, 503, 523, 540, 721, 780, 785, 793, 808, 832, 856, 865, 922, 928], "ζ = 1/2": [81, 81, 98, 98, 151, 151, 157, 157, 187, 187, 206, 206, 222, 222, 243, 243, 248, 248, 274, 274, 284, 284, 319, 319, 327, 327, 375, 375, 415, 415, 438, 438, 456, 456, 504, 504, 531, 531, 767, 767, 784, 784, 809, 809, 861, 861, 928, 928]}}, "density_of_states": {"bin_width_cm-1": 50, "percent_of_modes": [0, 3, 9, 11, 13, 10, 8, 6, 8, 5, 7, 1, 0, 0, 2, 5, 7, 3, 4]}, "mean_frequency_cm-1": 404, "mean_frequency_by_element_cm-1": {"Na": 201, "Ge": 268, "As": 340, "O": 484}, "debye_temperature_of_the_mean_frequency_K": 774, "widest_gap_cm-1": 122, "branch_groups": [{"branches": 38, "range_cm-1": [0, 570], "kinetic_energy_percent": {"O": 56, "Na": 16, "Ge": 15, "As": 13}}, {"branches": 8, "range_cm-1": [692, 866], "kinetic_energy_percent": {"O": 88, "As": 11}}, {"branches": 2, "range_cm-1": [891, 937], "kinetic_energy_percent": {"O": 87, "As": 10}}], "zero_point_energy_meV_per_atom": 75.1, "vibrational_free_energy_meV_per_atom": {"50 K": 75, "100 K": 74, "200 K": 66, "298 K": 52, "600 K": -28, "1000 K": -187}, "vibrational_entropy_J_per_K_mol_atoms": {"50 K": 0.7, "100 K": 3.7, "200 K": 11.1, "298 K": 17.5, "600 K": 32.0, "1000 K": 43.9}, "isochoric_heat_capacity_J_per_K_mol_atoms": {"50 K": 2.1, "100 K": 7.1, "200 K": 14.2, "298 K": 18.1, "600 K": 22.6, "1000 K": 24.0}, "isochoric_specific_heat_at_298_K_J_per_g_K": 0.577, "mean_on_site_force_constant_N_per_m": {"Na": 62, "Ge": 405, "As": 785, "O": 279}, "rms_displacement_along_one_axis_at_298_K_Å": {"Na": 0.109, "Ge": 0.062, "As": 0.059, "O": 0.082}, "rms_displacement_along_one_axis_at_0_K_Å": {"Na": 0.064, "Ge": 0.034, "As": 0.033, "O": 0.055}, "rms_displacement_by_axis_at_298_K_Å": {"Na": {"a": 0.112, "b": 0.085, "c": 0.133}, "Ge": {"a": 0.067, "b": 0.062, "c": 0.053}, "As": {"a": 0.061, "b": 0.058, "c": 0.061}, "O": {"a": 0.081, "b": 0.081, "c": 0.082}}}, "ground_state": {"method": "r²SCAN", "program": "dft", "energy_above_hull_meV_per_atom": 0, "magnetic_order": "none"}, "notes_on_the_results": {"notes": ["The optical frequencies at Γ are without the shift of the longitudinal modes, which takes none above the highest.", "The zone's boundary is listed only where a wave doubles the cell. The softest mode there has 33% of its kinetic energy on Ge, 29% on O, 19% on As and 19% on Na, and moves the atoms mostly along c. Na moves furthest."]}, "run_times": {"this_property": ["r²SCAN single point (16 atoms, 128 k-points): 38 s on 4 vCPUs (Intel Xeon).", "r²SCAN single point, 122 runs: from 6 s (16 atoms, 128 k-points) to 47 s (32 atoms, 4×4×4 k-mesh) on 16 vCPUs, summing to 38 min.", "r²SCAN DFPT permittivity and Born charges with their ground state (16 atoms, 63 k-points, further k-points of its own for the field's response): 29 s on 16 vCPUs (Intel Xeon).", "phonopy, phonon spectrum and thermal properties from given force constants (16 atoms): 6 s on 4 vCPUs (AMD EPYC).", "phonopy, phonon density of states from given force constants (16 atoms): 4 s on 4 vCPUs (AMD EPYC).", "phonopy, phonon dispersion from given force constants (16 atoms): 2 s on 4 vCPUs (AMD EPYC).", "Together these used 10 vCPU-hours."]}}